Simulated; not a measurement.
{"formula": "MgZn2Mn3O8", "space_group": "P1", "property": "magnetic ground state among collinear orders", "method": {"name": "r²SCAN+U (U = 1.7 eV on Mn)", "program": "dft", "known_error": "On oxides and halides with a U in our tests, it told rightly whether a magnet has a net moment or is an antiferromagnet in 158 of 184, missed measured ordered moments by 0.3 μB on average, and gave an order to 10 of 11 that really have none. Its competing phases and elements may have used any of our builds. Put on one zero, their energies agreed within 0.13 meV per atom in nine of ten, but about one magnetic run in fifty ended in another state."}, "notes": ["The moments are spins alone, and a site's is that within a sphere whose radius is about 0.4 of its atom's shortest bond.", "A label such as Mn1 counts that element's sites, in the structure's order.", "In our tests on oxides, the gap in r²SCAN with a U missed measured ones by 0.5 eV on average, and was about as often too wide as too narrow."], "caution": "Some of these results are doubtful; see the notes after them.", "values": {"magnetic_order": "antiferromagnetic", "kind_of_order_is_decided_in_this_method": true, "net_moment_μB_per_formula_unit": 0.0, "site_moments_μB": {"Mn1": [3.36, -3.36], "Mn2": [2.66, -2.66], "Mn3": [3.3, -3.3], "O2": [0.03, -0.03], "O6": [0.09, -0.09], "O8": [0.05, -0.05]}, "list_of_orders": [{"order": "spins opposed in all of the Mn2–Mn3 pairs at 2.90 Å, none of the Mn1–Mn2 pairs at 2.93 Å and all at 4.43 Å", "energy_meV_per_magnetic_atom": -2.8}, {"order": "the ground state's order (spins opposed in all of the Mn2–Mn3 pairs at 2.90 Å, none of the Mn1–Mn2 pairs at 2.93 Å and none at 4.43 Å)", "energy_meV_per_magnetic_atom": -2.7}, {"order": "parallel spins", "energy_meV_per_magnetic_atom": 0}]}, "structure": {"cell": {"a": 5.072, "b": 5.503, "c": 5.897, "alpha": 63.13, "beta": 86.19, "gamma": 82.53}, "sites": [["Mg", "1a", 0, 0, 0], ["Zn", "1a", 0.4717, 0.2199, 0.6491], ["Zn", "1a", 0.5259, 0.7994, 0.3534], ["Mn", "1a", -0.0033, 0.7381, 0.718], ["Mn", "1a", 0.0041, 0.2722, 0.2707], ["Mn", "1a", 0.503, 0.5066, 0.0112], ["O", "1a", 0.133, 0.1105, 0.6086], ["O", "1a", 0.1679, 0.6066, 0.1221], ["O", "1a", 0.3014, 0.1216, 0.1416], ["O", "1a", 0.3533, 0.5757, 0.682], ["O", "1a", 0.6642, 0.4407, 0.3306], ["O", "1a", 0.7008, 0.8926, 0.8517], ["O", "1a", 0.8544, 0.3875, 0.9319], ["O", "1a", 0.861, 0.9374, 0.3553]], "relaxed_in": "r²SCAN+U (U = 1.7 eV on Mn)", "starting_structure": "a calculated one from the Materials Project"}, "ground_state": {"method": "r²SCAN+U", "program": "dft", "energy_above_hull_meV_per_atom": 98}, "notes_on_the_results": {"notes": ["By their coarse meshes of k-points, the list's energies can be several meV off.", "Learned potentials relaxed some other structures of this formula and put them higher, and DFT didn't calculate them, so one may still be lower.", "Spins are opposed in all of the Mn2–Mn3 pairs at 2.89 Å and in none of the Mn1–Mn2 pairs at 2.93 Å. The spins form (100) layers 2.5 Å apart, two up and two down.", "This is the lowest state found from 33 collinear starts. The list's distances and energies, per Mn, are from rougher runs with fewer k-points, on the structure relaxed from parallel spins. With the two compared states relaxed and with the full k-points, this state lies 3.4 meV per Mn below parallel spins. The order that is lowest in the list has no final run to set against this one, so the pattern of the opposed spins is in doubt. The list leaves out further states, from +2.3 up.", "The electrons with a U may settle in several states, and this is the lowest that a search found in this cell."]}}